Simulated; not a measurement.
{"material": "amorphous Zr₀.₇La₀.₃O₁.₈₅ on GaN", "family": "amorphous insulators on GaN and silicon carbide", "design": {"channel": "GaN", "host": "Zr", "guest": "La", "share": 0.3, "nitrogen": 0}, "what": "one periodic stack of amorphous Zr₀.₇La₀.₃O₁.₈₅ and GaN(0001), with two interfaces", "formula": "Ga120La10Zr24H18N120O72", "method": "Quenched from the melt with the learned potential PET-MAD, and partly relaxed in r²SCAN with the channel's inner planes held. The barriers use this stack's line-up, HSE06 edges for the channel, and dielectric-dependent PBE0 edges for the vibrating glass. The channel is two mirrored halves, whose backs are capped with hydrogen and face each other across a gap.", "check_against_measurements": {"summary": "Barriers for holes were compared with 18 photoemission values from three groups, mostly of simple oxides on GaN. A change of insulator within one group's values was 0.63 eV off, against 1.03 eV for predicting no change, but among the metal oxides alone it was hardly better than predicting no change. Barriers for electrons failed the same check (1.6 eV off, no better than no change), and oxynitrides, the interface's own dipole and the other properties are unchecked.", "properties": {"barrier for holes": {"bar": "missed, with an error in a change of 0.63 eV, where 0.5 was allowed and predicting no change gives 1.03", "least_change_taken_as_resolved": "0.65 eV"}}, "failed": {"barrier for electrons": "an error in a change of 1.63 eV, against a bar of 0.50 and 1.60 for predicting no change"}}, "known_limit": "Against 12 measured cases on GaN and SiC, ten of this method's conduction edges were within about 0.8 eV, as often high as low. MgO's was about 3 eV too low, and that of an oxide of Al and Ti 1.5 eV too high. So a change in the barrier for electrons between insulators was no better than predicting none.", "caveats": ["By our own rule, a cell is partly crystallised if its cations' strongest Bragg peak is over half a perfect crystal's. Glassy ones have 0.15 to 0.4 of it, and some lie between.", "The hybrid's gaps of these glasses can miss those of real films by about 2 eV either way. Silica's is 9.9 eV against a measured 8.9 (Afanas'ev and Stesmans, 2000), and MgO's barriers on GaN are 2.3 eV for holes and 0.1 for electrons, against a measured 1.2 and 2.8 (Supardan and colleagues, 2019)."], "against_photoemission": "This very pair wasn't compared. In the check's ZrO₂ on GaN, the insulator's conduction edge over the channel's valence edge is 0.32 eV below one group's measured value, and the barrier for holes is 0.75 eV above one group's measured value. This design may miss by another amount.", "quench_ps": 13.8, "partly_crystallised": false, "strongest_bragg_peak_of_the_cations": 0.359, "barriers_ev": {"electrons": 1.315, "holes": 1.261}, "r2scan_gap_at_one_k_point_ev": 2.426, "largest_force_left_ev_angstrom": 0.081, "structure_from_learned_potential": {"lattice_angstrom": [[9.567, 5.524, 0.0], [-9.567, 5.524, 0.0], [0.0, 0.0, 44.834]], "sites_fractional": [["Ga", 0.9929, 0.4953, 0.6242], ["Ga", 0.1652, 0.8299, 0.6251], ["Ga", 0.0011, 0.9975, 0.6256], ["Ga", 0.1656, 0.3285, 0.6239], ["Ga", 0.3274, 0.6608, 0.6264], ["Ga", 0.3345, 0.1625, 0.6248], ["Ga", 0.4987, 0.4981, 0.6252], ["Ga", 0.6649, 0.8265, 0.6272], ["Ga", 0.5028, 0.9975, 0.6258], ["Ga", 0.6688, 0.3376, 0.626], ["Ga", 0.8387, 0.6693, 0.6244], ["Ga", 0.8319, 0.1619, 0.6289], ["N", 0.1631, 0.6623, 0.6114], ["N", 0.336, 0.9968, 0.6117], ["N", 0.1682, 0.1636, 0.6108], ["N", 0.3322, 0.4988, 0.6113], ["N", 0.4983, 0.8283, 0.6125], ["N", 0.4992, 0.332, 0.6116], ["N", 0.6665, 0.6635, 0.612], ["N", 0.8309, 0.9953, 0.6128], ["N", 0.6675, 0.1669, 0.6132], ["N", 0.8308, 0.4994, 0.6097], ["N", 0.0039, 0.8347, 0.61], ["N", 0.9965, 0.327, 0.6121], ["Ga", 0.1663, 0.6662, 0.5679], ["Ga", 0.3338, 0.9995, 0.5679], ["Ga", 0.1668, 0.1659, 0.5676], ["Ga", 0.3333, 0.5002, 0.5677], ["Ga", 0.4999, 0.8325, 0.5684], ["Ga", 0.5002, 0.3333, 0.5679], ["Ga", 0.6668, 0.6665, 0.568], ["Ga", 0.833, 0.9996, 0.5687], ["Ga", 0.6674, 0.167, 0.5687], ["Ga", 0.8328, 0.4999, 0.5672], ["Ga", 0.0007, 0.8337, 0.5673], ["Ga", 0.9988, 0.3318, 0.5682], ["N", 0.0, 0.5, 0.5536], ["N", 0.1667, 0.8333, 0.5536], ["N", 0.0, 0.0, 0.5536], ["N", 0.1667, 0.3333, 0.5536], ["N", 0.3333, 0.6667, 0.5536], ["N", 0.3333, 0.1667, 0.5536], ["N", 0.5, 0.5, 0.5536], ["N", 0.6667, 0.8333, 0.5536], ["N", 0.5, 0.0, 0.5536], ["N", 0.6667, 0.3333, 0.5536], ["N", 0.8333, 0.6667, 0.5536], ["N", 0.8333, 0.1667, 0.5536], ["Ga", 0.0, 0.5, 0.5099], ["Ga", 0.1667, 0.8333, 0.5099], ["Ga", 0.0, 0.0, 0.5099], ["Ga", 0.1667, 0.3333, 0.5099], ["Ga", 0.3333, 0.6667, 0.5099], ["Ga", 0.3333, 0.1667, 0.5099], ["Ga", 0.5, 0.5, 0.5099], ["Ga", 0.6667, 0.8333, 0.5099], ["Ga", 0.5, 0.0, 0.5099], ["Ga", 0.6667, 0.3333, 0.5099], ["Ga", 0.8333, 0.6667, 0.5099], ["Ga", 0.8333, 0.1667, 0.5099], ["N", 0.1667, 0.6667, 0.4957], ["N", 0.3333, 1.0, 0.4957], ["N", 0.1667, 0.1667, 0.4957], ["N", 0.3333, 0.5, 0.4957], ["N", 0.5, 0.8333, 0.4957], ["N", 0.5, 0.3333, 0.4957], ["N", 0.6667, 0.6667, 0.4957], ["N", 0.8333, 1.0, 0.4957], ["N", 0.6667, 0.1667, 0.4957], ["N", 0.8333, 0.5, 0.4957], ["N", 0.0, 0.8333, 0.4957], ["N", 1.0, 0.3333, 0.4957], ["Ga", 0.1667, 0.6667, 0.452], ["Ga", 0.3333, 1.0, 0.452], ["Ga", 0.1667, 0.1667, 0.452], ["Ga", 0.3333, 0.5, 0.452], ["Ga", 0.5, 0.8333, 0.452], ["Ga", 0.5, 0.3333, 0.452], ["Ga", 0.6667, 0.6667, 0.452], ["Ga", 0.8333, 1.0, 0.452], ["Ga", 0.6667, 0.1667, 0.452], ["Ga", 0.8333, 0.5, 0.452], ["Ga", 0.0, 0.8333, 0.452], ["Ga", 1.0, 0.3333, 0.452], ["N", 0.0, 0.5, 0.4377], ["N", 0.1667, 0.8333, 0.4377], ["N", 0.0, 0.0, 0.4377], ["N", 0.1667, 0.3333, 0.4377], ["N", 0.3333, 0.6667, 0.4377], ["N", 0.3333, 0.1667, 0.4377], ["N", 0.5, 0.5, 0.4377], ["N", 0.6667, 0.8333, 0.4377], ["N", 0.5, 0.0, 0.4377], ["N", 0.6667, 0.3333, 0.4377], ["N", 0.8333, 0.6667, 0.4377], ["N", 0.8333, 0.1667, 0.4377], ["Ga", 0.0, 0.5, 0.3941], ["Ga", 0.1667, 0.8333, 0.3941], ["Ga", 0.0, 0.0, 0.3941], ["Ga", 0.1667, 0.3333, 0.3941], ["Ga", 0.3333, 0.6667, 0.3941], ["Ga", 0.3333, 0.1667, 0.3941], ["Ga", 0.5, 0.5, 0.3941], ["Ga", 0.6667, 0.8333, 0.3941], ["Ga", 0.5, 0.0, 0.3941], ["Ga", 0.6667, 0.3333, 0.3941], ["Ga", 0.8333, 0.6667, 0.3941], ["Ga", 0.8333, 0.1667, 0.3941], ["N", 0.1667, 0.6667, 0.3798], ["N", 0.3333, 1.0, 0.3798], ["N", 0.1667, 0.1667, 0.3798], ["N", 0.3333, 0.5, 0.3798], ["N", 0.5, 0.8333, 0.3798], ["N", 0.5, 0.3333, 0.3798], ["N", 0.6667, 0.6667, 0.3798], ["N", 0.8333, 1.0, 0.3798], ["N", 0.6667, 0.1667, 0.3798], ["N", 0.8333, 0.5, 0.3798], ["N", 0.0, 0.8333, 0.3798], ["N", 1.0, 0.3333, 0.3798], ["H", 0.3333, 1.0, 0.3571], ["H", 0.1667, 0.1667, 0.3571], ["H", 0.3333, 0.5, 0.3571], ["H", 0.5, 0.8333, 0.3571], ["H", 0.6667, 0.6667, 0.3571], ["H", 0.6667, 0.1667, 0.3571], ["H", 0.8333, 0.5, 0.3571], ["H", 0.0, 0.8333, 0.3571], ["H", 1.0, 0.3333, 0.3571], ["Ga", 0.9989, 0.5019, 0.9994], ["Ga", 0.1718, 0.8351, 0.9974], ["Ga", 0.0066, 0.006, 0.0001], ["Ga", 0.1681, 0.3397, 0.9984], ["Ga", 0.3391, 0.6722, 0.0027], ["Ga", 0.3362, 0.1673, 0.9999], ["Ga", 0.4997, 0.4975, 0.0011], ["Ga", 0.671, 0.8383, 0.0026], ["Ga", 0.504, 0.0049, 0.0014], ["Ga", 0.6702, 0.3358, 0.001], ["Ga", 0.8365, 0.6709, 0.9995], ["Ga", 0.8374, 0.1656, 0.9993], ["N", 0.1681, 0.6682, 0.0136], ["N", 0.3338, 0.0, 0.0144], ["N", 0.1714, 0.1731, 0.0137], ["N", 0.3358, 0.5027, 0.0149], ["N", 0.5053, 0.8397, 0.0156], ["N", 0.5027, 0.3333, 0.0143], ["N", 0.6683, 0.6668, 0.0142], ["N", 0.8389, 0.0026, 0.0151], ["N", 0.6726, 0.1707, 0.0147], ["N", 0.8342, 0.5046, 0.0143], ["N", 0.0053, 0.8355, 0.0129], ["N", 0.9999, 0.3358, 0.0134], ["Ga", 0.1663, 0.6672, 0.0576], ["Ga", 0.3327, 0.9996, 0.0577], ["Ga", 0.1674, 0.1679, 0.0574], ["Ga", 0.3331, 0.4996, 0.0582], ["Ga", 0.5008, 0.8345, 0.0588], ["Ga", 0.5002, 0.3329, 0.058], ["Ga", 0.6671, 0.6663, 0.058], ["Ga", 0.8346, 0.0011, 0.0583], ["Ga", 0.668, 0.1673, 0.058], ["Ga", 0.8337, 0.5009, 0.0579], ["Ga", 0.0012, 0.8337, 0.0572], ["Ga", 0.0001, 0.3336, 0.0573], ["N", 0.0, 0.5, 0.0722], ["N", 0.1667, 0.8333, 0.0722], ["N", 0.0, 0.0, 0.0722], ["N", 0.1667, 0.3333, 0.0722], ["N", 0.3333, 0.6667, 0.0722], ["N", 0.3333, 0.1667, 0.0722], ["N", 0.5, 0.5, 0.0722], ["N", 0.6667, 0.8333, 0.0722], ["N", 0.5, 0.0, 0.0722], ["N", 0.6667, 0.3333, 0.0722], ["N", 0.8333, 0.6667, 0.0722], ["N", 0.8333, 0.1667, 0.0722], ["Ga", 0.0, 0.5, 0.1159], ["Ga", 0.1667, 0.8333, 0.1159], ["Ga", 0.0, 0.0, 0.1159], ["Ga", 0.1667, 0.3333, 0.1159], ["Ga", 0.3333, 0.6667, 0.1159], ["Ga", 0.3333, 0.1667, 0.1159], ["Ga", 0.5, 0.5, 0.1159], ["Ga", 0.6667, 0.8333, 0.1159], ["Ga", 0.5, 0.0, 0.1159], ["Ga", 0.6667, 0.3333, 0.1159], ["Ga", 0.8333, 0.6667, 0.1159], ["Ga", 0.8333, 0.1667, 0.1159], ["N", 0.1667, 0.6667, 0.1301], ["N", 0.3333, 1.0, 0.1301], ["N", 0.1667, 0.1667, 0.1301], ["N", 0.3333, 0.5, 0.1301], ["N", 0.5, 0.8333, 0.1301], ["N", 0.5, 0.3333, 0.1301], ["N", 0.6667, 0.6667, 0.1301], ["N", 0.8333, 1.0, 0.1301], ["N", 0.6667, 0.1667, 0.1301], ["N", 0.8333, 0.5, 0.1301], ["N", 0.0, 0.8333, 0.1301], ["N", 1.0, 0.3333, 0.1301], ["Ga", 0.1667, 0.6667, 0.1738], ["Ga", 0.3333, 1.0, 0.1738], ["Ga", 0.1667, 0.1667, 0.1738], ["Ga", 0.3333, 0.5, 0.1738], ["Ga", 0.5, 0.8333, 0.1738], ["Ga", 0.5, 0.3333, 0.1738], ["Ga", 0.6667, 0.6667, 0.1738], ["Ga", 0.8333, 1.0, 0.1738], ["Ga", 0.6667, 0.1667, 0.1738], ["Ga", 0.8333, 0.5, 0.1738], ["Ga", 0.0, 0.8333, 0.1738], ["Ga", 1.0, 0.3333, 0.1738], ["N", 0.0, 0.5, 0.1881], ["N", 0.1667, 0.8333, 0.1881], ["N", 0.0, 0.0, 0.1881], ["N", 0.1667, 0.3333, 0.1881], ["N", 0.3333, 0.6667, 0.1881], ["N", 0.3333, 0.1667, 0.1881], ["N", 0.5, 0.5, 0.1881], ["N", 0.6667, 0.8333, 0.1881], ["N", 0.5, 0.0, 0.1881], ["N", 0.6667, 0.3333, 0.1881], ["N", 0.8333, 0.6667, 0.1881], ["N", 0.8333, 0.1667, 0.1881], ["Ga", 0.0, 0.5, 0.2317], ["Ga", 0.1667, 0.8333, 0.2317], ["Ga", 0.0, 0.0, 0.2317], ["Ga", 0.1667, 0.3333, 0.2317], ["Ga", 0.3333, 0.6667, 0.2317], ["Ga", 0.3333, 0.1667, 0.2317], ["Ga", 0.5, 0.5, 0.2317], ["Ga", 0.6667, 0.8333, 0.2317], ["Ga", 0.5, 0.0, 0.2317], ["Ga", 0.6667, 0.3333, 0.2317], ["Ga", 0.8333, 0.6667, 0.2317], ["Ga", 0.8333, 0.1667, 0.2317], ["N", 0.1667, 0.6667, 0.246], ["N", 0.3333, 1.0, 0.246], ["N", 0.1667, 0.1667, 0.246], ["N", 0.3333, 0.5, 0.246], ["N", 0.5, 0.8333, 0.246], ["N", 0.5, 0.3333, 0.246], ["N", 0.6667, 0.6667, 0.246], ["N", 0.8333, 1.0, 0.246], ["N", 0.6667, 0.1667, 0.246], ["N", 0.8333, 0.5, 0.246], ["N", 0.0, 0.8333, 0.246], ["N", 1.0, 0.3333, 0.246], ["H", 0.3333, 1.0, 0.2687], ["H", 0.1667, 0.1667, 0.2687], ["H", 0.3333, 0.5, 0.2687], ["H", 0.5, 0.8333, 0.2687], ["H", 0.6667, 0.6667, 0.2687], ["H", 0.6667, 0.1667, 0.2687], ["H", 0.8333, 0.5, 0.2687], ["H", 0.0, 0.8333, 0.2687], ["H", 1.0, 0.3333, 0.2687], ["Zr", 0.9573, 0.4396, 0.8712], ["O", 0.8776, 0.686, 0.664], ["O", 0.1742, 0.3608, 0.9581], ["O", 0.194, 0.8433, 0.6666], ["O", 0.8345, 0.3443, 0.9088], ["La", 0.6438, 0.8276, 0.8188], ["O", 0.6307, 0.3967, 0.8052], ["O", 0.261, 0.0791, 0.9027], ["O", 0.8448, 0.2532, 0.8496], ["Zr", 0.6952, 0.9745, 0.6974], ["O", 0.6509, 0.9603, 0.8611], ["O", 0.0929, 0.3489, 0.8801], ["O", 0.9847, 0.3355, 0.7382], ["O", 0.1371, 0.0923, 0.8442], ["Zr", 0.3625, 0.5381, 0.7685], ["O", 0.988, 0.6177, 0.8996], ["O", 0.6479, 0.0716, 0.73], ["O", 0.0432, 0.633, 0.797], ["O", 0.9578, 0.4726, 0.6643], ["O", 0.5727, 0.6074, 0.7592], ["O", 0.452, 0.3261, 0.7234], ["O", 0.4798, 0.669, 0.8549], ["O", 0.6756, 0.3646, 0.667], ["Zr", 0.3201, 0.3064, 0.6891], ["O", 0.2484, 0.0356, 0.7905], ["O", 0.5421, 0.0917, 0.9046], ["O", 0.8861, 0.0325, 0.8188], ["O", 0.4875, 0.4907, 0.9592], ["Zr", 0.8545, 0.63, 0.813], ["La", 0.5575, 0.194, 0.7033], ["Zr", 0.8152, 0.764, 0.7448], ["Zr", 0.6927, 0.1838, 0.937], ["O", 0.437, 0.7372, 0.7868], ["Zr", 0.2878, 0.4991, 0.8615], ["O", 0.8472, 0.815, 0.7887], ["Zr", 0.7148, 0.2647, 0.8196], ["O", 0.4919, 0.1958, 0.7632], ["O", 0.4754, 0.4907, 0.6672], ["La", 0.9256, 0.1039, 0.8664], ["O", 0.2726, 0.4942, 0.8149], ["La", 0.1841, 0.6326, 0.9295], ["O", 0.303, 0.6525, 0.668], ["La", 0.1042, 0.4459, 0.6963], ["O", 0.6748, 0.4941, 0.902], ["O", 0.021, 0.9907, 0.6656], ["La", 0.3831, 0.2416, 0.829], ["O", 0.3474, 0.1644, 0.6668], ["La", 0.4506, 0.973, 0.7721], ["O", 0.0832, 0.1263, 0.7722], ["Zr", 0.3517, 0.0103, 0.9321], ["Zr", 0.6055, 0.4212, 0.7593], ["O", 0.6918, 0.3442, 0.9588], ["O", 0.6558, 0.7326, 0.908], ["O", 0.655, 0.0678, 0.7978], ["O", 0.3086, 0.8536, 0.8966], ["La", 0.1032, 0.8737, 0.8774], ["Zr", 0.1224, 0.9481, 0.6943], ["O", 0.1848, 0.1381, 0.7157], ["Zr", 0.6006, 0.587, 0.8753], ["O", 0.9886, 0.5288, 0.9589], ["O", 0.8107, 0.1306, 0.6699], ["La", 0.2766, 0.2886, 0.9273], ["Zr", 0.2309, 0.6625, 0.811], ["O", 0.5152, 0.0365, 0.9607], ["O", 0.5108, 0.983, 0.6692], ["O", 0.9344, 0.924, 0.8966], ["O", 0.8191, 0.5839, 0.7675], ["O", 0.8376, 0.6829, 0.9559], ["O", 0.3424, 0.1623, 0.9587], ["Zr", 0.3499, 0.8311, 0.6913], ["O", 0.791, 0.9259, 0.7304], ["O", 0.7198, 0.6654, 0.84], ["O", 0.1588, 0.5902, 0.8545], ["O", 0.3559, 0.8585, 0.8281], ["O", 0.4072, 0.3997, 0.8667], ["O", 0.3535, 0.5538, 0.9081], ["O", 0.999, 0.0022, 0.9591], ["O", 0.9993, 0.8355, 0.7273], ["Zr", 0.5326, 0.6351, 0.7005], ["O", 0.8453, 0.4803, 0.8414], ["Zr", 0.8373, 0.5317, 0.6905], ["O", 0.3197, 0.958, 0.7202], ["O", 0.2022, 0.8417, 0.9556], ["Zr", 0.8459, 0.8566, 0.9366], ["O", 0.1921, 0.571, 0.7647], ["O", 0.0118, 0.5882, 0.7173], ["O", 0.8487, 0.3358, 0.7856], ["O", 0.0112, 0.8096, 0.8308], ["La", 0.8658, 0.14, 0.7657], ["Zr", 0.4808, 0.9694, 0.8658], ["O", 0.3715, 0.3542, 0.7792], ["Zr", 0.0403, 0.9857, 0.8063], ["O", 0.6739, 0.8287, 0.961], ["Zr", 0.5035, 0.6565, 0.9402], ["O", 0.52, 0.147, 0.8423], ["O", 0.4888, 0.7913, 0.7149], ["O", 0.3697, 0.6996, 0.9617], ["O", 0.7024, 0.6178, 0.7117], ["O", 0.8177, 0.1399, 0.9582], ["Zr", 0.9735, 0.5017, 0.7586], ["O", 0.732, 0.3919, 0.7286], ["Zr", 0.8242, 0.5143, 0.9299], ["Zr", 0.2796, 0.1704, 0.7564], ["O", 0.6425, 0.8002, 0.6691], ["O", 0.3377, 0.489, 0.7202], ["O", 0.1731, 0.3201, 0.6652]]}, "structure_after_r2scan": {"lattice_angstrom": [[9.567, 5.524, 0.0], [-9.567, 5.524, 0.0], [0.0, 0.0, 44.834]], "sites_fractional": [["Ga", 0.9913, 0.4947, 0.6244], ["Ga", 0.1641, 0.8293, 0.625], ["Ga", 0.9995, 0.9971, 0.6256], ["Ga", 0.1635, 0.3284, 0.6241], ["Ga", 0.326, 0.6601, 0.6263], ["Ga", 0.3328, 0.1619, 0.6249], ["Ga", 0.4972, 0.4973, 0.6254], ["Ga", 0.6633, 0.8257, 0.6274], ["Ga", 0.5014, 0.9973, 0.6258], ["Ga", 0.667, 0.3364, 0.6261], ["Ga", 0.8375, 0.669, 0.6247], ["Ga", 0.8304, 0.1612, 0.6287], ["N", 0.1617, 0.6617, 0.6113], ["N", 0.3349, 0.9965, 0.6116], ["N", 0.1669, 0.1636, 0.6109], ["N", 0.3309, 0.4981, 0.6113], ["N", 0.497, 0.828, 0.6125], ["N", 0.4979, 0.3314, 0.6115], ["N", 0.6651, 0.6629, 0.6121], ["N", 0.8293, 0.9944, 0.6127], ["N", 0.6662, 0.1663, 0.613], ["N", 0.8293, 0.4991, 0.6098], ["N", 0.0028, 0.8343, 0.6101], ["N", 0.9949, 0.3268, 0.6119], ["Ga", 0.1661, 0.6661, 0.5679], ["Ga", 0.3337, 0.9996, 0.5679], ["Ga", 0.1666, 0.166, 0.5677], ["Ga", 0.3332, 0.5002, 0.5678], ["Ga", 0.4998, 0.8325, 0.5685], ["Ga", 0.5001, 0.3334, 0.568], ["Ga", 0.6667, 0.6665, 0.5682], ["Ga", 0.8327, 0.9994, 0.5688], ["Ga", 0.6672, 0.167, 0.5687], ["Ga", 0.8326, 0.5, 0.5673], ["Ga", 0.0006, 0.8337, 0.5674], ["Ga", 0.9987, 0.3319, 0.5682], ["N", 0.0, 0.5, 0.5536], ["N", 0.1667, 0.8333, 0.5536], ["N", 0.0, 0.0, 0.5536], ["N", 0.1667, 0.3333, 0.5536], ["N", 0.3333, 0.6667, 0.5536], ["N", 0.3333, 0.1667, 0.5536], ["N", 0.5, 0.5, 0.5536], ["N", 0.6667, 0.8333, 0.5536], ["N", 0.5, 0.0, 0.5536], ["N", 0.6667, 0.3333, 0.5536], ["N", 0.8333, 0.6667, 0.5536], ["N", 0.8333, 0.1667, 0.5536], ["Ga", 0.0, 0.5, 0.5099], ["Ga", 0.1667, 0.8333, 0.5099], ["Ga", 0.0, 0.0, 0.5099], ["Ga", 0.1667, 0.3333, 0.5099], ["Ga", 0.3333, 0.6667, 0.5099], ["Ga", 0.3333, 0.1667, 0.5099], ["Ga", 0.5, 0.5, 0.5099], ["Ga", 0.6667, 0.8333, 0.5099], ["Ga", 0.5, 0.0, 0.5099], ["Ga", 0.6667, 0.3333, 0.5099], ["Ga", 0.8333, 0.6667, 0.5099], ["Ga", 0.8333, 0.1667, 0.5099], ["N", 0.1667, 0.6667, 0.4957], ["N", 0.3333, 1.0, 0.4957], ["N", 0.1667, 0.1667, 0.4957], ["N", 0.3333, 0.5, 0.4957], ["N", 0.5, 0.8333, 0.4957], ["N", 0.5, 0.3333, 0.4957], ["N", 0.6667, 0.6667, 0.4957], ["N", 0.8333, 1.0, 0.4957], ["N", 0.6667, 0.1667, 0.4957], ["N", 0.8333, 0.5, 0.4957], ["N", 0.0, 0.8333, 0.4957], ["N", 1.0, 0.3333, 0.4957], ["Ga", 0.1667, 0.6667, 0.452], ["Ga", 0.3333, 1.0, 0.452], ["Ga", 0.1667, 0.1667, 0.452], ["Ga", 0.3333, 0.5, 0.452], ["Ga", 0.5, 0.8333, 0.452], ["Ga", 0.5, 0.3333, 0.452], ["Ga", 0.6667, 0.6667, 0.452], ["Ga", 0.8333, 1.0, 0.452], ["Ga", 0.6667, 0.1667, 0.452], ["Ga", 0.8333, 0.5, 0.452], ["Ga", 0.0, 0.8333, 0.452], ["Ga", 1.0, 0.3333, 0.452], ["N", 0.0, 0.5, 0.4377], ["N", 0.1667, 0.8333, 0.4377], ["N", 0.0, 0.0, 0.4377], ["N", 0.1667, 0.3333, 0.4377], ["N", 0.3333, 0.6667, 0.4377], ["N", 0.3333, 0.1667, 0.4377], ["N", 0.5, 0.5, 0.4377], ["N", 0.6667, 0.8333, 0.4377], ["N", 0.5, 0.0, 0.4377], ["N", 0.6667, 0.3333, 0.4377], ["N", 0.8333, 0.6667, 0.4377], ["N", 0.8333, 0.1667, 0.4377], ["Ga", 0.0, 0.5, 0.3941], ["Ga", 0.1667, 0.8333, 0.3941], ["Ga", 0.0, 0.0, 0.3941], ["Ga", 0.1667, 0.3333, 0.3941], ["Ga", 0.3333, 0.6667, 0.3941], ["Ga", 0.3333, 0.1667, 0.3941], ["Ga", 0.5, 0.5, 0.3941], ["Ga", 0.6667, 0.8333, 0.3941], ["Ga", 0.5, 0.0, 0.3941], ["Ga", 0.6667, 0.3333, 0.3941], ["Ga", 0.8333, 0.6667, 0.3941], ["Ga", 0.8333, 0.1667, 0.3941], ["N", 0.1667, 0.6667, 0.3798], ["N", 0.3333, 1.0, 0.3798], ["N", 0.1667, 0.1667, 0.3798], ["N", 0.3333, 0.5, 0.3798], ["N", 0.5, 0.8333, 0.3798], ["N", 0.5, 0.3333, 0.3798], ["N", 0.6667, 0.6667, 0.3798], ["N", 0.8333, 1.0, 0.3798], ["N", 0.6667, 0.1667, 0.3798], ["N", 0.8333, 0.5, 0.3798], ["N", 0.0, 0.8333, 0.3798], ["N", 1.0, 0.3333, 0.3798], ["H", 0.3333, 1.0, 0.3571], ["H", 0.1667, 0.1667, 0.3571], ["H", 0.3333, 0.5, 0.3571], ["H", 0.5, 0.8333, 0.3571], ["H", 0.6667, 0.6667, 0.3571], ["H", 0.6667, 0.1667, 0.3571], ["H", 0.8333, 0.5, 0.3571], ["H", 0.0, 0.8333, 0.3571], ["H", 1.0, 0.3333, 0.3571], ["Ga", 0.9977, 0.5029, 0.999], ["Ga", 0.171, 0.8359, 0.9977], ["Ga", 0.0048, 0.0057, 0.0002], ["Ga", 0.1667, 0.339, 0.9985], ["Ga", 0.3371, 0.6721, 0.0026], ["Ga", 0.3346, 0.1678, 0.9996], ["Ga", 0.4985, 0.4983, 0.0007], ["Ga", 0.6693, 0.8387, 0.0024], ["Ga", 0.5026, 0.0057, 0.0012], ["Ga", 0.6689, 0.3365, 0.0008], ["Ga", 0.8355, 0.6719, 0.9994], ["Ga", 0.836, 0.1662, 0.9991], ["N", 0.1669, 0.6686, 0.0138], ["N", 0.3331, 0.0012, 0.0144], ["N", 0.1701, 0.1726, 0.0138], ["N", 0.3348, 0.5031, 0.0149], ["N", 0.5038, 0.8403, 0.0155], ["N", 0.5014, 0.334, 0.0142], ["N", 0.6673, 0.6675, 0.0142], ["N", 0.8373, 0.0031, 0.0151], ["N", 0.6715, 0.1716, 0.0147], ["N", 0.8332, 0.5054, 0.0142], ["N", 0.0043, 0.8358, 0.0131], ["N", 0.9988, 0.3365, 0.0133], ["Ga", 0.1661, 0.6671, 0.0575], ["Ga", 0.3327, 0.9998, 0.0577], ["Ga", 0.1673, 0.1679, 0.0574], ["Ga", 0.333, 0.4996, 0.058], ["Ga", 0.5006, 0.8347, 0.0586], ["Ga", 0.5, 0.333, 0.0579], ["Ga", 0.667, 0.6663, 0.0579], ["Ga", 0.8344, 0.0012, 0.0582], ["Ga", 0.6679, 0.1674, 0.0579], ["Ga", 0.8335, 0.501, 0.0577], ["Ga", 0.001, 0.8336, 0.0572], ["Ga", 0.9998, 0.3337, 0.0571], ["N", 0.0, 0.5, 0.0722], ["N", 0.1667, 0.8333, 0.0722], ["N", 0.0, 0.0, 0.0722], ["N", 0.1667, 0.3333, 0.0722], ["N", 0.3333, 0.6667, 0.0722], ["N", 0.3333, 0.1667, 0.0722], ["N", 0.5, 0.5, 0.0722], ["N", 0.6667, 0.8333, 0.0722], ["N", 0.5, 0.0, 0.0722], ["N", 0.6667, 0.3333, 0.0722], ["N", 0.8333, 0.6667, 0.0722], ["N", 0.8333, 0.1667, 0.0722], ["Ga", 0.0, 0.5, 0.1159], ["Ga", 0.1667, 0.8333, 0.1159], ["Ga", 0.0, 0.0, 0.1159], ["Ga", 0.1667, 0.3333, 0.1159], ["Ga", 0.3333, 0.6667, 0.1159], ["Ga", 0.3333, 0.1667, 0.1159], ["Ga", 0.5, 0.5, 0.1159], ["Ga", 0.6667, 0.8333, 0.1159], ["Ga", 0.5, 0.0, 0.1159], ["Ga", 0.6667, 0.3333, 0.1159], ["Ga", 0.8333, 0.6667, 0.1159], ["Ga", 0.8333, 0.1667, 0.1159], ["N", 0.1667, 0.6667, 0.1301], ["N", 0.3333, 1.0, 0.1301], ["N", 0.1667, 0.1667, 0.1301], ["N", 0.3333, 0.5, 0.1301], ["N", 0.5, 0.8333, 0.1301], ["N", 0.5, 0.3333, 0.1301], ["N", 0.6667, 0.6667, 0.1301], ["N", 0.8333, 1.0, 0.1301], ["N", 0.6667, 0.1667, 0.1301], ["N", 0.8333, 0.5, 0.1301], ["N", 0.0, 0.8333, 0.1301], ["N", 1.0, 0.3333, 0.1301], ["Ga", 0.1667, 0.6667, 0.1738], ["Ga", 0.3333, 1.0, 0.1738], ["Ga", 0.1667, 0.1667, 0.1738], ["Ga", 0.3333, 0.5, 0.1738], ["Ga", 0.5, 0.8333, 0.1738], ["Ga", 0.5, 0.3333, 0.1738], ["Ga", 0.6667, 0.6667, 0.1738], ["Ga", 0.8333, 1.0, 0.1738], ["Ga", 0.6667, 0.1667, 0.1738], ["Ga", 0.8333, 0.5, 0.1738], ["Ga", 0.0, 0.8333, 0.1738], ["Ga", 1.0, 0.3333, 0.1738], ["N", 0.0, 0.5, 0.1881], ["N", 0.1667, 0.8333, 0.1881], ["N", 0.0, 0.0, 0.1881], ["N", 0.1667, 0.3333, 0.1881], ["N", 0.3333, 0.6667, 0.1881], ["N", 0.3333, 0.1667, 0.1881], ["N", 0.5, 0.5, 0.1881], ["N", 0.6667, 0.8333, 0.1881], ["N", 0.5, 0.0, 0.1881], ["N", 0.6667, 0.3333, 0.1881], ["N", 0.8333, 0.6667, 0.1881], ["N", 0.8333, 0.1667, 0.1881], ["Ga", 0.0, 0.5, 0.2317], ["Ga", 0.1667, 0.8333, 0.2317], ["Ga", 0.0, 0.0, 0.2317], ["Ga", 0.1667, 0.3333, 0.2317], ["Ga", 0.3333, 0.6667, 0.2317], ["Ga", 0.3333, 0.1667, 0.2317], ["Ga", 0.5, 0.5, 0.2317], ["Ga", 0.6667, 0.8333, 0.2317], ["Ga", 0.5, 0.0, 0.2317], ["Ga", 0.6667, 0.3333, 0.2317], ["Ga", 0.8333, 0.6667, 0.2317], ["Ga", 0.8333, 0.1667, 0.2317], ["N", 0.1667, 0.6667, 0.246], ["N", 0.3333, 1.0, 0.246], ["N", 0.1667, 0.1667, 0.246], ["N", 0.3333, 0.5, 0.246], ["N", 0.5, 0.8333, 0.246], ["N", 0.5, 0.3333, 0.246], ["N", 0.6667, 0.6667, 0.246], ["N", 0.8333, 1.0, 0.246], ["N", 0.6667, 0.1667, 0.246], ["N", 0.8333, 0.5, 0.246], ["N", 0.0, 0.8333, 0.246], ["N", 1.0, 0.3333, 0.246], ["H", 0.3333, 1.0, 0.2687], ["H", 0.1667, 0.1667, 0.2687], ["H", 0.3333, 0.5, 0.2687], ["H", 0.5, 0.8333, 0.2687], ["H", 0.6667, 0.6667, 0.2687], ["H", 0.6667, 0.1667, 0.2687], ["H", 0.8333, 0.5, 0.2687], ["H", 0.0, 0.8333, 0.2687], ["H", 1.0, 0.3333, 0.2687], ["Zr", 0.9474, 0.4401, 0.8709], ["O", 0.8717, 0.6853, 0.6644], ["O", 0.1699, 0.3539, 0.9583], ["O", 0.1904, 0.8427, 0.6664], ["O", 0.8273, 0.3458, 0.9087], ["La", 0.6325, 0.828, 0.8183], ["O", 0.6208, 0.3968, 0.8048], ["O", 0.2559, 0.0795, 0.9024], ["O", 0.8336, 0.2537, 0.8498], ["Zr", 0.6909, 0.9742, 0.6969], ["O", 0.6396, 0.96, 0.8609], ["O", 0.0837, 0.3494, 0.88], ["O", 0.9716, 0.3352, 0.7377], ["O", 0.1273, 0.0954, 0.8436], ["Zr", 0.3529, 0.5391, 0.768], ["O", 0.9803, 0.6197, 0.8996], ["O", 0.6431, 0.0709, 0.7293], ["O", 0.0326, 0.6307, 0.7972], ["O", 0.9546, 0.4725, 0.6643], ["O", 0.5625, 0.6087, 0.7581], ["O", 0.4452, 0.3295, 0.7231], ["O", 0.4708, 0.6682, 0.8548], ["O", 0.671, 0.3612, 0.6669], ["Zr", 0.3128, 0.3051, 0.6887], ["O", 0.2388, 0.0381, 0.7905], ["O", 0.5356, 0.0911, 0.9047], ["O", 0.8748, 0.0324, 0.8182], ["O", 0.4851, 0.4927, 0.959], ["Zr", 0.846, 0.6318, 0.8127], ["La", 0.5492, 0.1924, 0.7042], ["Zr", 0.8118, 0.7658, 0.7443], ["Zr", 0.6888, 0.1847, 0.9367], ["O", 0.4235, 0.737, 0.7867], ["Zr", 0.2785, 0.499, 0.8612], ["O", 0.8391, 0.8156, 0.7883], ["Zr", 0.7047, 0.2665, 0.8195], ["O", 0.4809, 0.1963, 0.7627], ["O", 0.4711, 0.489, 0.6672], ["La", 0.9181, 0.1062, 0.8657], ["O", 0.2637, 0.4934, 0.8149], ["La", 0.1794, 0.6357, 0.9287], ["O", 0.301, 0.6524, 0.6678], ["La", 0.0993, 0.4478, 0.697], ["O", 0.6689, 0.4973, 0.9022], ["O", 0.0176, 0.9906, 0.6656], ["La", 0.3725, 0.2432, 0.8286], ["O", 0.3411, 0.1633, 0.6667], ["La", 0.4353, 0.9729, 0.7728], ["O", 0.0743, 0.1292, 0.7719], ["Zr", 0.3471, 0.0111, 0.9321], ["Zr", 0.5962, 0.4236, 0.7589], ["O", 0.6873, 0.3442, 0.9588], ["O", 0.6485, 0.7338, 0.9078], ["O", 0.642, 0.0679, 0.7976], ["O", 0.3001, 0.8537, 0.897], ["La", 0.0953, 0.8746, 0.8769], ["Zr", 0.1183, 0.9468, 0.694], ["O", 0.1801, 0.1368, 0.7154], ["Zr", 0.5926, 0.5878, 0.875], ["O", 0.9852, 0.5301, 0.9588], ["O", 0.8075, 0.1284, 0.6694], ["La", 0.2714, 0.2882, 0.9263], ["Zr", 0.2204, 0.6608, 0.8109], ["O", 0.5119, 0.0383, 0.9608], ["O", 0.5064, 0.9831, 0.669], ["O", 0.9285, 0.9267, 0.8967], ["O", 0.8106, 0.585, 0.7673], ["O", 0.832, 0.6834, 0.9561], ["O", 0.3382, 0.1633, 0.9585], ["Zr", 0.3463, 0.8301, 0.691], ["O", 0.7864, 0.9262, 0.7298], ["O", 0.7104, 0.666, 0.8397], ["O", 0.1498, 0.59, 0.8544], ["O", 0.3423, 0.8575, 0.8284], ["O", 0.398, 0.3998, 0.867], ["O", 0.3455, 0.5539, 0.9082], ["O", 0.993, 0.998, 0.9595], ["O", 0.9984, 0.8401, 0.7279], ["Zr", 0.5264, 0.6333, 0.7006], ["O", 0.8344, 0.4811, 0.8415], ["Zr", 0.83, 0.5287, 0.6903], ["O", 0.3151, 0.9551, 0.7199], ["O", 0.2004, 0.8434, 0.9562], ["Zr", 0.8392, 0.857, 0.9365], ["O", 0.1809, 0.5678, 0.7645], ["O", 0.0039, 0.5885, 0.7174], ["O", 0.8405, 0.336, 0.7861], ["O", 0.003, 0.8121, 0.8303], ["La", 0.8521, 0.1389, 0.7652], ["Zr", 0.4711, 0.9707, 0.8656], ["O", 0.3633, 0.3569, 0.779], ["Zr", 0.0301, 0.9876, 0.8058], ["O", 0.6678, 0.828, 0.9611], ["Zr", 0.4969, 0.6562, 0.9399], ["O", 0.5089, 0.1477, 0.8421], ["O", 0.4843, 0.7905, 0.7144], ["O", 0.3631, 0.6976, 0.9617], ["O", 0.6981, 0.6182, 0.7117], ["O", 0.8139, 0.1414, 0.9582], ["Zr", 0.9623, 0.5005, 0.7585], ["O", 0.7233, 0.3925, 0.7287], ["Zr", 0.8179, 0.5157, 0.93], ["Zr", 0.2701, 0.1731, 0.7564], ["O", 0.6379, 0.7982, 0.669], ["O", 0.3283, 0.4878, 0.7197], ["O", 0.1665, 0.3213, 0.6653]]}, "definitions": "The barrier for holes is the channel's valence edge less the insulator's, and that for electrons is the insulator's conduction edge less the channel's. By our own rule, the glass's valence edge passes over one filled level for every 20 anions, which in oxides usually puts it 0.2 to 0.7 eV under the highest, and with nitrogen can put it further. Its conduction edge passes over up to as many empty levels that are spread over fewer than ten atoms.", "run_times": ["r²SCAN and HSE06 on the channel's crystal (4 atoms): 11 s on 16 vCPUs (Intel Xeon).", "melt, quench and vibrations of the glass with PET-MAD, 6 runs (97 atoms): 1,274 to 2,112 s each on 4 vCPUs (AMD EPYC, Intel Xeon).", "r²SCAN relaxation of the glass in the DFT code, 6 runs (97 atoms): 145 to 419 s each on 16 vCPUs (AMD EPYC).", "levels of the glass in the DFT code, once with HSE06 and twice with dielectric-dependent PBE0, 6 runs (97 atoms): 240 to 477 s each on 16 vCPUs (AMD EPYC, Intel Xeon).", "melt and quench of the insulator on the channel with PET-MAD, 10 runs (274 atoms): 848 to 3,714 s each on 16 vCPUs (AMD EPYC).", "r²SCAN relaxation of the stack in the DFT code, 10 runs (364 atoms): 398 to 712 s each on 16 vCPUs (Intel Xeon)."]}